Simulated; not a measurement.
{"formula": "Ca2Ni3Sn5", "space_group": "Cmc2_1", "property": "plasma frequency and Fermi velocity", "method": {"name": "r²SCAN", "program": "The DFT code and BoltzTraP2 26.3.1", "known_error": "In our tests on 28 metals, its plasma frequencies missed the measured ones by 13% in the median and were mostly too high, most of all in the magnets Fe and FeSn, at 1.7 and 2.6 times the measured."}, "notes": ["BoltzTraP2 interpolated the bands from 1725 irreducible k-points. The sums over the Fermi surface are at 300 K, without spin–orbit coupling. The plasma frequency is Drude's, unscreened. All electrons are taken to have one mean free path λ, which isn't calculated. Correlations that make electrons heavier are left out."], "values": {"plasma_frequency_eV": 3.22, "rms_fermi_velocity_1e5_m_per_s": 5.11, "resistivity_times_mean_free_path_1e-16_ohm_m2": 25.6, "lowest_plasma_frequency_eV": 1.69, "highest_plasma_frequency_eV": 4.59, "resistivity_times_mean_free_path_along_best_axis_1e-16_ohm_m2": 13.1, "resistivity_times_mean_free_path_along_worst_axis_1e-16_ohm_m2": 81.6}, "structure": {"cell": {"a": 4.329, "b": 26.093, "c": 7.169}, "sites": [["Ca", "4a", 0, 0.0256, 0], ["Ca", "4a", 0, 0.3276, 0.016], ["Ni", "4a", 0, 0.1076, 0.7424], ["Ni", "4a", 0, 0.2783, 0.524], ["Ni", "4a", 0, 0.4489, 0.7845], ["Sn", "4a", 0, 0.0936, 0.3812], ["Sn", "4a", 0, 0.2037, 0.8148], ["Sn", "4a", 0, 0.2121, 0.2341], ["Sn", "4a", 0, 0.3797, 0.497], ["Sn", "4a", 0, 0.4519, 0.1639]], "relaxed_in": "r²SCAN", "starting_structure": "a calculated one from the Alexandria database"}, "ground_state": {"method": "r²SCAN", "program": "dft", "energy_above_hull_meV_per_atom": 28, "magnetic_order": "none"}, "notes_on_the_results": {"notes": ["The plasma frequency is 4.59 eV along a, 2.70 along c and 1.69 along b, with a root mean square of 3.22. On their own k-mesh, these sums have 0.31 states per eV and atom at the Fermi level.", "The resistivity times λ is 13.1 × 10⁻¹⁶ Ω m² along a, 35.0 along c and 81.6 along b, with a harmonic mean of 25.6."]}, "run_times": {"this_property": ["r²SCAN single point with band energies, 10 runs (20 atoms, 120 k-points): from 42 s (bands at 62 k-points) to 5.1 min (bands at 863 k-points) on 16 vCPUs, summing to 26 min.", "BoltzTraP2, band interpolation and Boltzmann transport, 5 runs (20 atoms, 9 bands): from 2 s (62 irreducible k-points) to 15 s (1,725 irreducible k-points) on 4 vCPUs (AMD EPYC), summing to 28 s.", "Together these used 6.9 vCPU-hours."]}}